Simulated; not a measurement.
{"material": "amorphous Si₆₁Mg₂₃B₁₆ oxynitride with 47% N", "nominal_atomic_percent": {"B": 6.76, "Mg": 9.71, "N": 27.16, "O": 30.62, "Si": 25.76}, "how_its_cells_were_made": "The learned potential PET-MAD-S 1.6 cooled 6 melts of about 98 atoms (starting temperature 3600 to 4300 K) at 100 to 120 K/ps, with its pressure corrected to DFT's, to 45% of their starting temperature, and then to 300 K in a few ps. VASP, in r²SCAN+rVV10 without spin, then relaxed each glass's atoms and volume at 0 K. Springs kept the hot anions from pairing. So fast a quench leaves more disorder than a real glass has, and the composition may really crystallise or unmix.", "caution": "Some of these results are doubtful; see the notes after them.", "cells": 6, "density": {"method": "The volume that VASP's r²SCAN+rVV10 gave after the learned potential's quench.", "known_error": "It was 4% from the measured density (root mean square) in 45 oxide glasses and dense films.", "g_per_cm3": 2.73}, "thermal_conductivity": {"method": "Calculated by the harmonic theory of Allen and Feldman, in r²SCAN+rVV10 without spin, by our plane-wave PAW DFT code. That relaxed each cell's atoms again at its volume, to 0.003 eV/Å, and found its force constants by perturbation theory, at 500 eV and Γ. They were interpolated to 4×4×4 wavevectors, with the long-ranged forces of the Born charges. A mode's diffusivity sums its couplings to the others by the heat flux, and we gave that sum's delta function a Gaussian's standard deviation of 1.6 to 1.7 meV, which is four spacings of the lower half of the modes. The modes have Bose–Einstein statistics, and the structure is frozen at every temperature. Anharmonicity, the long free paths of sound waves, any electrons' heat and a film's interfaces are left out.", "known_error": "It usually reads low, and it failed its check on films. For about 55 bulk oxide glasses at room temperature, it gave a median 0.8 of the measured value, and 0.65 to 1.1 for eight in ten. About a quarter of those were measured as diffusivities, which we multiplied by our own heat capacities. For 19 oxide and nitride films the median was 0.8 too, but that range was 0.5 to 1.6, and it predicted the changes between one laboratory's films no better than assuming none. In–Zn and In–Ga–Zn oxides read 0.45 to 0.75, and no oxide of Hf or Zr could be checked. Other temperatures are nearly unchecked, and the cold values can be much lower still, as Si₃N₄'s was at 100 K.", "numerical_tests": "In tests on three to fourteen oxide cells each, other k-points, a higher cutoff or HSE06 moved the value at 300 K by under 2%. Twice the atoms moved Al₂O₃'s by 2%, and SiO₂'s by −1 ± 8%. VASP's force constants, with our own sum, agreed within 3% in two cells.", "cautions": ["Some of these results are doubtful; see the notes after them."], "at_300_k_w_per_m_k": 1.08, "its_standard_error_over_the_cells": 0.03, "by_cell_at_300_k_w_per_m_k": {"1": 0.998, "2": 1.08, "3": 1.05, "4": 1.17, "5": 1.03, "6": 1.15}, "thermal_diffusivity_at_300_k_mm2_per_s": 0.516, "by_temperature_w_per_m_k": {"100 K": 0.451, "150 K": 0.685, "200 K": 0.858, "250 K": 0.985, "300 K": 1.08, "400 K": 1.21, "500 K": 1.28, "600 K": 1.33}, "notes_on_the_results": {"cautions": ["In cell 4, halving or doubling the Gaussian changes the value at 100 K by 11%."]}}, "minimum_thermal_conductivity": {"method": "Cahill and Pohl's formula, for comparison, with the speeds of sound from Voigt's averages of VASP's r²SCAN+rVV10 elastic constants. For those a learned potential proposed how the ions follow a strain.", "known_error": "For about 75 oxides and nitrides, the value at 300 K was a median 1.0 times the measured one, and 0.7 to 1.6 for eight in ten. Such cells' Young's moduli average about a fifth under the measured ones, so the speeds are probably a tenth low.", "longitudinal_and_transverse_speeds_km_per_s": [7.9, 4.44], "at_300_k_w_per_m_k": 1.4, "at_high_temperature_w_per_m_k": 1.8}, "thermodynamics": {"method": "Our harmonic sums over the same r²SCAN+rVV10 modes of our DFT code, at constant volume.", "known_error": "They weren't checked against measurements. They leave out anharmonicity, expansion, the glass transition and the configurational entropy.", "heat_capacity_j_per_g_k": {"100 K": 0.228, "150 K": 0.393, "200 K": 0.539, "250 K": 0.662, "300 K": 0.765, "400 K": 0.92, "500 K": 1.02, "600 K": 1.09}, "vibrational_entropy_at_300_k_j_per_k_and_mole_of_atoms": 12.2, "zero_point_energy_mev_per_atom": 106.0}, "vibrations": {"method": "Our sums over the same harmonic r²SCAN+rVV10 modes and Allen–Feldman diffusivities of our DFT code, with the cells pooled. A participation ratio is 1 where all atoms share a mode's energy equally.", "known_error": "They weren't checked against measurements. In four cells of various glasses, VASP's wavenumbers agreed within about 5 cm⁻¹ (root mean square). So small a cell describes the lowest band poorly, and overstates a localised mode's participation ratio.", "columns": ["per cent of the modes", "their mean diffusivity in mm²/s", "per cent of the conductivity at 300 K", "their mean participation ratio at Γ", "per cent of the infrared intensity at Γ, by the Born charges of every cell"], "by_wavenumber_per_cm": {"0 to 100": [2.5, 1.27, 10.5, 0.28, 0.3], "100 to 200": [10.3, 0.722, 23.7, 0.41, 1.2], "200 to 300": [12.9, 0.596, 22.6, 0.42, 2.2], "300 to 400": [12.7, 0.533, 17.9, 0.46, 4.0], "400 to 500": [11.7, 0.436, 11.8, 0.46, 7.2], "500 to 600": [8.7, 0.333, 5.6, 0.39, 6.5], "600 to 700": [7.6, 0.232, 2.8, 0.31, 5.4], "700 to 800": [7.2, 0.211, 1.9, 0.27, 9.3], "800 to 900": [6.3, 0.182, 1.1, 0.2, 13.4], "900 to 1000": [6.7, 0.183, 0.9, 0.16, 16.5], "1000 to 1100": [6.0, 0.214, 0.7, 0.17, 13.8], "1100 to 1200": [3.6, 0.215, 0.3, 0.09, 8.4], "1200 to 1300": [1.6, 0.146, 0.1, 0.06, 4.0], "1300 to 1400": [1.1, 0.094, 0.0, 0.05, 3.1], "1400 to 1500": [0.7, 0.075, 0.0, 0.03, 2.6], "1500 to 1600": [0.1, 0.022, 0.0, 0.02, 0.3], "1700 to 1800": [0.1, 0.032, 0.0, 0.02, 0.4], "1800 to 1900": [0.2, 0.055, 0.0, 0.02, 1.5]}}, "dielectric_response": {"method": "Perturbation theory in r²SCAN+rVV10 by our DFT code, on a shifted 2×2×2 mesh, with the ions' part from the harmonic modes at Γ. One soft mode can dominate that part in a cell, so these are medians over every cell.", "known_error": "These weren't themselves checked against measurements. In 356 oxide cells both constants were a median 2% above those of a method in VASP, whose static constant erred by about 25% against measured oxides. That one was 1.6 to 1.8 times too high for five of nine films with much La or Zr, and only 0.4 to 0.6 of the four highest measured constants, those of Nb₂O₅, SrTa₂O₆, LaLuO₃ and a bismuth borate.", "electronic_dielectric_constant": 3.11, "static_dielectric_constant": 7.64, "mean_born_charges_e": {"B": 2.04, "Mg": 2.09, "N": -2.18, "O": -1.84, "Si": 3.16}}, "notes_on_the_results": {"caution": ["In these cells, as last relaxed in r²SCAN+rVV10 by our DFT code, boron has only two neighbours within 2 Å at 5 of 40 sites. The learned potential's fast quench often leaves such atoms, which a real glass needn't have. In r²SCAN+rVV10, cells with them typically have a harmonic mode at 1,800 to 2,100 cm⁻¹, which cells without them lack."]}, "run_times": ["r²SCAN+rVV10 relaxation, perturbation theory with a field and Allen–Feldman sums in our DFT code, 6 runs (97 to 100 atoms): 358 to 436 s each on 16 vCPUs (AMD EPYC)."]}